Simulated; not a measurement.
{"formula": "CsCoNpS3", "space_group": "Cmcm", "property": "Bader charges", "method": {"name": "r²SCAN+rVV10, with Bader's analysis of the density", "program": "our DFT code", "known_error": "In our tests on over 100 crystals, our DFT code's and VASP's mean charges of an element differed by 0.01 e in the median, and by about 0.3 e at most, in perchlorates, where our DFT code's match a calculation with all the electrons."}, "notes": ["A Bader charge is not an oxidation state: in a salt it's usually smaller, and in an alloy it also counts how the atoms share the space.", "Our own script averages the atoms' charges, and gives any maximum of the density on a bond between two like atoms of a non-metal or metalloid to those atoms.", "The values leave out spin–orbit coupling.", "The remaining notes are on the crystal's structure and ground state.", "A partly filled 5f shell has several states in r²SCAN, and a calculation can end in one that is up to 0.1 eV per atom above the lowest, with another gap and another ranking of the magnetic orders.", "The ground state's moments on neptunium are the spins alone, without the orbital moments that spin–orbit coupling brings. The real moments on neptunium, and their order, may be quite different, or they may vanish.", "r²SCAN puts the filled 5f levels of neptunium too high and the empty ones too low, so the real gap may be much wider than r²SCAN's.", "The ground state's two gaps alone don't show whether spin–orbit coupling has inverted the bands.", "r²SCAN+rVV10 can choose the wrong magnetic order, or give one to a crystal that really has none."], "caution": "The crystal's structure or ground state is in some doubt; see the notes after the results.", "values": {"mean_charges_e": {"Cs": 0.81, "Co": 0.66, "Np": 1.94, "S": -1.14}, "mean_basin_volumes_Å3": {"Cs": 35.8, "Co": 13.4, "Np": 18.9, "S": 29.2}}, "structure": {"cell": {"a": 3.954, "b": 15.221, "c": 10.348}, "sites": [["Cs", "4c", 0, 0.266, 0.25], ["Co", "4c", 0, 0.5428, 0.25], ["Np", "4a", 0, 0, 0], ["S", "4c", 0, 0.9526, 0.25], ["S", "8f", 0, 0.3836, 0.5592]], "relaxed_in": "r²SCAN+rVV10", "starting_structure": "a calculated one from the Alexandria database"}, "ground_state": {"method": "r²SCAN+rVV10", "program": "our DFT code", "energy_above_hull_meV_per_atom": 0, "magnetic_order": "antiferromagnetic", "kind_of_order_is_decided_in_this_method": false}, "notes_on_the_results": {"notes": ["The remaining notes are on the crystal's structure and ground state.", "The magnetic order is undecided, since the lowest states are too close to rank with confidence.", "The gap depends on the order: in r²SCAN+rVV10 and on the same k-points, another state, with a net moment of 1.0 μB per formula unit, has a gap that is 0.07 eV narrower."]}, "run_times": {"this_property": ["Our DFT code, r²SCAN+rVV10 single point with Bader charges (24 atoms, 60 k-points, spin-polarised): 6.5 min on 16 vCPUs (AMD EPYC)."]}}